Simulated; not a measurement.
{"formula": "CoV2S6", "space_group": "C2/m", "property": "relaxed structure and formation energy", "method": {"name": "r²SCAN+rVV10", "program": "dft", "known_error": "On layered crystals in our tests, it missed measured formation enthalpies by 0.08 eV per atom and volumes by 1.9% on average. Its competing phases and elements may have used any of our builds. Put on one zero, their energies agreed within 0.13 meV per atom in nine of ten, but about one magnetic run in fifty ended in another state."}, "notes": ["A learned potential took the relaxation's first steps, and DFT finished it. No distortion of lower symmetry was looked for, except any that an order of spins or orbitals brings, so the crystal may be unstable against one.", "The hull is built from a list of measured and predicted phases of these elements, in the same method. Most of those were relaxed by a learned potential and then loosely by DFT, which in a few left the potential's cell as it was.", "In our tests the cohesive energies of 22 transition metals missed by 0.4 eV per atom on average, and a compound carries its elements' errors in proportion.", "The states at the Fermi level are averaged over about 0.1 eV.", "A label such as S1 counts that element's sites, in the structure's order.", "Our list of phases has no other structure of this formula, so none was compared.", "Without a U, r²SCAN+rVV10 can turn an insulating sulfide or selenide with moments into a metal, as r²SCAN did GaV₄S₈ in our tests, though most such metals had no gap in HSE06 either.", "r²SCAN+rVV10 can give a metal moments that are too large, or that the real one lacks, and can choose the wrong order."], "caution": "Some of these results are doubtful; see the notes after them.", "structure": {"cell": {"a": 11.784, "b": 3.083, "c": 9.565, "beta": 117.33}, "sites": [["Co", "2a", 0, 0, 0], ["V", "4i", 0.3231, 0, 0.7098], ["S", "4i", 0.0073, 0, 0.2326], ["S", "4i", 0.2077, 0, 0.1244], ["S", "4i", 0.3344, 0, 0.4588]], "relaxed_in": "r²SCAN+rVV10", "before_relaxation": {"source": "a calculated one from the Alexandria database", "space_group": "C2/m", "cell": {"a": 12.874, "b": 3.042, "c": 10.002, "beta": 121.39}, "sites": [["Co", "2a", 0, 0, 0], ["V", "4i", 0.328, 0, 0.7129], ["S", "4i", 0.0119, 0, 0.2262], ["S", "4i", 0.1984, 0, 0.1268], ["S", "4i", 0.3242, 0, 0.4614]]}}, "values": {"formation_energy_eV_per_atom": -0.733, "energy_above_hull_meV_per_atom": 144, "cohesive_energy_eV_per_atom": 4.43, "band_gap_eV": 0.0, "states_at_fermi_level_per_eV_per_atom": 0.15, "unenhanced_sommerfeld_coefficient_mJ_per_K2_per_mol_of_atoms": 0.35, "density_g_per_cm3": 3.8, "volume_Å3_per_atom": 17.15, "magnetic_order": "antiferromagnetic", "kind_of_order_is_decided_in_this_method": false, "net_moment_μB_per_formula_unit": 0.0, "dimensions_of_bonding": 2, "is_polar": false, "nearest_neighbours_Å": {"Co–S": 2.18, "V–S": 2.36}, "neighbours": {"Co": "4 S (2 at 2.18 and 2 at 2.19 Å) and 4 V at 3.02 Å [CoS₄ square, angles 86 to 94°]", "V": "7 S (2 at 2.36, 4 at 2.38 and 1 at 2.46 Å) and 2 Co at 3.02 Å", "S1": "1 Co at 2.19 Å and 2 V at 2.38 Å", "S2": "1 Co at 2.18 Å, 2 V at 2.36 Å and 1 S at 2.84 Å", "S3": "3 V (2 at 2.38 and 1 at 2.46 Å) and 3 S (1 at 2.84 and 2 at 2.90 Å)"}, "shortest_distances_of_other_pairs_Å": {"Co–Co": 3.08, "V–V": 3.08}, "lowest_mixture_of_other_formulas": [{"formula": "V5S8", "space_group": "C2/m", "share_of_atoms": 0.481, "formation_energy_eV_per_atom": -1.218, "structure_is_from": "the Materials Project"}, {"formula": "CoS2", "space_group": "Pa-3", "share_of_atoms": 0.333, "formation_energy_eV_per_atom": -0.504, "structure_is_from": "the Materials Project"}, {"formula": "VS4", "space_group": "C2/c", "share_of_atoms": 0.185, "formation_energy_eV_per_atom": -0.661, "structure_is_from": "the Materials Project"}], "energy_above_that_mixture_meV_per_atom": 144}, "notes_on_the_results": {"notes": ["Through its 4 S, Co shares edges with 4 V. Through its 7 S, V shares faces with 2 V, and edges with 2 Co and 2 V.", "The strongest bonds, judged by their lengths, form layers, and the shortest contact between those is S–S at 3.35 Å.", "The formation energy is relative to ferromagnetic fcc Co (lower in r²SCAN+rVV10 than its usual form), bcc V and orthorhombic S₈.", "The magnetic order is undecided, since the lowest states are too close to rank with confidence.", "Its electrons could fill whole bands, but these overlap the next by at least 1.01 eV."]}, "run_times": {"relaxation_and_ground_state": ["The learned potential PET-OMat, first guess at the structure, which DFT may not use (9 atoms): 13 s on 4 vCPUs (AMD EPYC).", "r²SCAN+rVV10 single point (9 atoms, 54 k-points, spin-polarised): 50 s on 4 vCPUs (AMD EPYC).", "r²SCAN+rVV10 single point, 5 runs (9 atoms, spin-polarised, light settings): from 27 s (300 k-points) to 1.9 min (288 k-points) on 16 vCPUs (AMD EPYC), summing to 5.2 min.", "r²SCAN+rVV10 relaxation, 5 runs (spin-polarised): from 14 s (9 atoms, 288 k-points, 4 steps) to 48 s (18 atoms, 480 k-points, 4 steps) on 16 vCPUs (AMD EPYC), summing to 2.6 min.", "r²SCAN+rVV10 single point, 24 runs (light settings): from 7 s (9 atoms, 300 k-points) to 38 s (36 atoms, 80 k-points, spin-polarised) on 16 vCPUs (AMD EPYC), summing to 5.8 min.", "r²SCAN+rVV10 single point with band energies (18 atoms, 480 k-points, bands at 270 k-points, spin-polarised): 44 s on 16 vCPUs (AMD EPYC).", "Together these used 3.9 vCPU-hours."]}}